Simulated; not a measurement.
{"formula": "HfRh8Sb2", "space_group": "Immm", "property": "Bader charges", "method": {"name": "r²SCAN, with Bader's analysis of the density", "program": "our DFT code", "known_error": "In our tests on over 100 crystals, our DFT code's and VASP's mean charges of an element differed by 0.01 e in the median, and by about 0.3 e at most, in perchlorates, where our DFT code's match a calculation with all the electrons."}, "notes": ["Sites are numbered by element in the order of the structure's list, and are given only where an element's atoms differ by 0.05 e or more.", "A Bader charge is not an oxidation state: in a salt it's usually smaller, and in an alloy it also counts how the atoms share the space.", "Our own script averages the atoms' charges, and gives any maximum of the density on a bond between two like atoms of a non-metal or metalloid to those atoms.", "Electrons between the atoms, as in an electride, count as an atom's unless the density has a maximum there.", "The values leave out spin–orbit coupling."], "structure": {"cell": {"a": 4.018, "b": 7.172, "c": 12.204}, "sites": [["Hf", "2a", 0, 0, 0], ["Rh", "4h", 0, 0.2267, 0.5], ["Rh", "4j", 0.5, 0, 0.1521], ["Rh", "8l", 0, 0.2591, 0.1683], ["Sb", "4i", 0, 0, 0.3281]], "relaxed_in": "r²SCAN", "starting_structure": "a calculated one from the Alexandria database"}, "values": {"mean_charges_e": {"Hf": 1.79, "Rh": -0.38, "Sb": 0.61}, "charges_of_unlike_sites_e": {"Rh1": -0.41, "Rh2": -0.32, "Rh3": -0.39}, "mean_basin_volumes_Å3": {"Hf": 11.7, "Rh": 16.4, "Sb": 16.5}}, "ground_state": {"method": "r²SCAN", "program": "our DFT code", "energy_above_hull_meV_per_atom": 55, "magnetic_order": "none"}, "run_times": {"this_property": ["Our DFT code, r²SCAN single point with Bader charges (11 atoms, 480 k-points): 75 s on 4 vCPUs (Intel Xeon)."]}}